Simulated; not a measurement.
{"formula": "HfS2", "space_group": "P6_3/mmc", "property": "lattice thermal conductivity", "of": {"temperature_K": 300}, "method": {"name": "harmonic phonons by finite displacements in r²SCAN+rVV10", "program": "Our DFT code for the forces and phonopy 4.13 for the interpolation, with our own scripts for the force constants and sums", "known_error": "In our tests of r²SCAN, 11 of 136 crystals with a measured structure had an imaginary mode, and in 7 crystals whose lowest mode was at 20i to 73i cm⁻¹, VASP's lay within 9 cm⁻¹ of it."}, "notes": ["The values leave out spin–orbit coupling.", "The remaining notes are on the crystal's structure and ground state.", "The gap in r²SCAN+rVV10 is typically 20 to 30% too narrow, by our tests."], "caution": "Some of these results are doubtful; see the notes after them.", "structure": {"cell": {"a": 3.63, "c": 12.9}, "sites": [["Hf", "2a", 0, 0, 0], ["S", "4f", "1/3", "2/3", 0.1114]], "relaxed_in": "r²SCAN+rVV10", "starting_structure": "a calculated one from the Alexandria database"}, "values": {"conductivity_W_per_m_K": null}, "ground_state": {"method": "r²SCAN+rVV10", "program": "our DFT code", "energy_above_hull_meV_per_atom": 26, "magnetic_order": "none"}, "notes_on_the_results": {"notes": ["No conductivity was calculated, since the Boltzmann equation needs every phonon to be real.", "There are imaginary modes at 2 of the 4 wavevectors that were calculated. The lowest calculated mode is 15i cm⁻¹ at Γ. It has 72% of its kinetic energy on Hf and 28% on S, and moves the atoms mostly perpendicular to c. So the crystal would probably distort at 0 K, unless zero-point motion prevents it. Heat can make such a structure stable, which harmonic phonons can't show.", "The remaining notes are on the crystal's structure and ground state.", "The crystal lies 26 meV per atom above another structure of this formula, in space group P-3m1."]}, "run_times": {"this_property": ["Our DFT code, r²SCAN+rVV10 single point (6 atoms, 400 k-points): 13 s on 4 vCPUs (AMD EPYC).", "Our DFT code, r²SCAN+rVV10 single point, 13 runs: from 14 s (6 atoms, 400 k-points) to 31 s (12 atoms, 200 k-points) on 16 vCPUs (AMD EPYC), summing to 5.0 min.", "Our DFT code, r²SCAN DFPT permittivity and Born charges with their ground state (6 atoms, 192 k-points, 576-point k-mesh for the density and further k-points of its own for the field's response): 57 s on 4 vCPUs (AMD EPYC).", "phonopy, phonon spectrum and thermal properties from given force constants (6 atoms): 2 s on 4 vCPUs (Intel Xeon).", "phonopy, phonon density of states from given force constants (6 atoms): 1 s on 4 vCPUs (Intel Xeon).", "Together these used 85 vCPU-minutes."]}}